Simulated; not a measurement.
{"formula": "CsTl2ZrBr8", "space_group": "P2/m", "property": "optical response and colour of a metal", "method": {"name": "r²SCAN+rVV10", "program": "dft", "known_error": "In our tests on 21 metals, its reflectance near 633 nm missed the measured one by 4 percentage points in the median, but by 19 to 28 in copper, TiN and AuAl₂, and in an earlier test by 38 in VN."}, "notes": ["The spectrum is that of independent particles, without local fields or spin–orbit coupling. The free electrons' damping isn't calculated, but taken as 0.1 eV. The transitions between bands are smeared by 0.1 eV, and their lifetimes, which would smooth peaks and dips, are left out.", "A reflectance is a flat surface's at normal incidence, and the colour is that of its mirror reflection in daylight. They and ε are means over polarisations. The film is free-standing and has that mean ε, and the sunlight is AM1.5G. The sphere is far smaller than the wavelength, and a value for a range is a mean over photon energy. The dip is the lowest clear local minimum from 390 to 750 nm, and its place is only rough.", "The lowest plasmon is taken as the first energy at which ε₁ rises through zero with an ε₂ under 2, or under 5 if that zero is sharp. The strongest peak of energy loss can lie far higher."], "caution": "Some of these results are doubtful; see the notes after them.", "values": {"unscreened_plasma_energy_of_free_electrons_eV": 2.01, "least_unscreened_plasma_energy_over_polarisations_eV": 0.01, "polarisation_of_plasmon_and_onset": "in the direction in which the crystal conducts best", "lowest_plasmon_eV": 1.62, "interband_onset_eV": 2.95, "width_of_clear_window_above_plasmon_eV": 1.34, "reflectance_percent": {"450 nm": 16, "550 nm": 12, "633 nm": 10, "650 nm": 10}, "permittivity_at_633_nm": {"ε1": 3.9, "ε2": 0.14}, "dip_in_reflectance": {"wavelength_nm": 680, "reflectance_percent": 10}, "interband_ε2": {"0.5 eV": 0.0, "0.75 eV": 0.01, "1 eV": 0.07, "1.25 eV": 0.09, "1.5 eV": 0.14, "2 eV": 0.08, "3 eV": 0.86, "5 eV": 1.9}, "colour_CIELAB": {"L*": 41, "a*": 0, "b*": -10, "C*": 10}, "sunlight_absorbed_by_an_opaque_piece_percent": 77, "daylight_through_a_10_nm_film_percent": 95, "width_of_hyperbolic_range_eV": 1.2, "absorption_of_a_small_sphere_in_water_um2_per_um3": {"400 to 700 nm": 1.1, "700 to 1350 nm": 11}, "mean_interband_ε2_from_800_to_2500_nm": 0.06}, "structure": {"cell": {"a": 5.989, "b": 7.32, "c": 9.499, "beta": 107.97}, "sites": [["Cs", "1a", 0, 0, 0], ["Tl", "2n", 0.3376, 0.5, 0.6855], ["Zr", "1c", 0, 0, 0.5], ["Br", "2m", 0.3676, 0, 0.741], ["Br", "2n", 0.2451, 0.5, 0.001], ["Br", "4o", 0.1789, 0.2527, 0.371]], "relaxed_in": "r²SCAN+rVV10", "starting_structure": "a calculated one from the Alexandria database"}, "ground_state": {"method": "r²SCAN+rVV10", "program": "dft", "energy_above_hull_meV_per_atom": 50, "magnetic_order": "none"}, "notes_on_the_results": {"notes": ["The free electrons' plasma energy is 2.01 eV (3.5 along a, 0.0 perpendicular to the ab plane and 0.0 along b). The plasmon is given for light polarised in the direction in which the crystal conducts best. With the transitions between bands, the lowest plasmon lies at 1.62 eV, where that polarisation's ε₁ rises through zero and ε₂, with the free electrons' part, is 0.58.", "Up to 8 eV, the mean ε₂ of the transitions between bands has local peaks of 3.8 at 3.6 eV and 6.7 at 5.9 eV. For light polarised in the direction in which the crystal conducts best, the ε₂ of the transitions between bands first reaches 1 at 2.95 eV. It stays under 1 from the plasmon up to 2.95 eV, which is a clear window of 1.34 eV.", "At 633 nm, by axis, ε is 1.6 + 0.36i along a, 5.0 + 0.03i perpendicular to the ab plane and 5.0 + 0.02i along b. Depending on the polarisation, the reflectance runs from 2 to 15%, a contrast of 13 points.", "Between 0.5 and 5 eV, a small sphere of it in water absorbs with its most prominent peak at 1.21 eV, where its cross-section for each volume is 51 μm² per μm³ and ε is −3.5 + 0.84i for the polarisation that absorbs most. The sphere's plasmon needs ε₁ near −3.5 and a small ε₂.", "From 0.3 eV, the lowest energy that is looked at, to 1.50 eV the crystal is hyperbolic: ε₁ is negative for one polarisation and positive for another, and in both larger in size than ε₂. The loss matters least at 0.85 eV, where ε is −12 + 2.0i along a and 4.6 + 0.00i along b. Its upper end is set by the negative ε₁, and just beyond it ε is −0.65 + 0.68i along a.", "Its free electrons move almost only along one direction. Such a metal often opens a gap by a Peierls distortion, which needs a larger cell or less symmetry than the relaxation allows.", "The remaining notes are on the crystal's structure and ground state.", "The crystal's relaxation began in space group P-1 with 12 atoms in the primitive cell, and ended within 0.03 Å of the higher symmetry of space group P2/m.", "The ground state's Fermi level lies about 1.1 eV below a gap of about 0.7 eV, with 1 hole between them for every 12 atoms.", "In our runs, under 1% of the halogen-rich crystals that began from a measured structure were metals without moments. So the real crystal may distort, split its valences or take moments, and have a gap, though HSE06 seldom opened one in such a metal's own structure."]}, "run_times": {"this_property": ["r²SCAN+rVV10 single point with independent-particle optics (12 atoms, 144 k-points, 72-point k-mesh for the optics, 163 bands, k·p interpolation between the k-points): 83 s on 16 vCPUs (Intel Xeon)."]}}